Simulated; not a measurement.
{"formula": "C2H12N6O6S2Zn", "space_group": "Fdd2", "property": "relaxed structure and formation energy", "method": {"name": "r²SCAN+rVV10", "program": "dft", "known_error": "On molecular and organic crystals with hydrogen in our tests, none with a Hubbard U, it put 14 formation energies 0.1 eV per atom below their measured enthalpies, and made volumes 5% too small, on average. Its competing phases and elements may have used any of our builds. Put on one zero, their energies agreed within 0.13 meV per atom in nine of ten, but about one magnetic run in fifty ended in another state."}, "notes": ["The hull is built from a list of measured and predicted phases of these elements, in the same method. Most of those were relaxed by a learned potential and then loosely by DFT, which in a few left the potential's cell as it was.", "The formation energy leaves out zero-point energy, which matters with so much hydrogen, and in our tests those of compounds rich in N–H bonds lay 0.06 to 0.19 eV per atom below their measured enthalpies.", "An organic compound can lie far above the hull and still keep, since its bonds change only over high barriers.", "The groups are judged by their atoms' distances, and leave out bonds to metals.", "A label such as O1 counts that element's sites, in the structure's order.", "The formation energy is relative to hcp Zn, graphite, O₂ molecules, N₂ molecules, H₂ molecules and orthorhombic S₈.", "Our list of phases has no other structure of this formula, so none was compared.", "The gap in r²SCAN+rVV10 is typically 20 to 30% too narrow, by our tests."], "values": {"formation_energy_eV_per_atom": -0.7, "energy_above_hull_meV_per_atom": 83, "cohesive_energy_eV_per_atom": 4.05, "band_gap_eV": 5.17, "gap_is_direct": true, "least_direct_gap_eV": 5.17, "density_g_per_cm3": 1.91, "volume_Å3_per_atom": 10.38, "magnetic_order": "none", "covalent_groups_of_non_metals_per_formula_unit": {"CH6N3": 2, "SO3": 2}, "dimensions_of_bonding": 3, "is_polar": true, "nearest_neighbours_Å": {"N–H": 1.01, "C–N": 1.33, "O–S": 1.5, "Zn–O": 1.95}, "neighbours": {"Zn": "4 O at 1.95 Å [ZnO₄ tetrahedron, angles 93 to 118°]", "C": "3 N at 1.33 Å", "O1 and O3": "1 S at 1.55 to 1.57 Å and 1 Zn at 1.95 Å (S–O–Zn 119 to 122°)", "O2": "1 S at 1.50 Å", "N1, N2 and N3": "2 H at 1.01 to 1.02 Å (120° apart) and 1 C at 1.33 Å", "H1, H3 and H4": "1 N at 1.01 Å, facing 1 O at 2.01 to 2.10 Å (N–H···O 139 to 170°)", "H2, H5 and H6": "1 N at 1.01 to 1.02 Å, facing 1 O at 1.87 to 1.96 Å (N–H···O 161 to 173°)", "S": "3 O (1 at 1.50, 1 at 1.55 and 1 at 1.57 Å)"}, "lowest_mixture_of_other_formulas": [{"formula": "(NH4)2SO4", "space_group": "Pna2_1", "share_of_atoms": 0.517, "formation_energy_eV_per_atom": -0.92, "structure_is_from": "the Materials Project"}, {"formula": "NH4HCO3", "space_group": "Pccn", "share_of_atoms": 0.172, "formation_energy_eV_per_atom": -0.965, "structure_is_from": "the Materials Project"}, {"formula": "N2", "space_group": "P4_2/mnm", "share_of_atoms": 0.103, "formation_energy_eV_per_atom": -0.047, "structure_is_from": "the Materials Project"}, {"formula": "NH4CH2O2N", "space_group": "Ibam", "share_of_atoms": 0.095, "formation_energy_eV_per_atom": -0.731, "structure_is_from": "the Materials Project"}, {"formula": "ZnS", "space_group": "F-43m", "share_of_atoms": 0.069, "formation_energy_eV_per_atom": -0.973, "structure_is_from": "the Materials Project"}, {"formula": "C", "share_of_atoms": 0.043}], "energy_above_that_mixture_meV_per_atom": 83}, "measured": ["Measured at an unlisted temperature: a = 12.118 Å, b = 14.421 Å and c = 14.069 Å (Tiwari et al., Chemical Communications, 2015; COD 7118377). The relaxed volume is 2.1% smaller. In the measured cell, the relaxed fractional coordinates put every atom but H within 0.10 Å of its measured place, and every H within 0.27 Å. A measured place of H is often rough, above all where it was found with X-rays, which hardly see H and put it too near the atom that it is bonded to.", "Measured: volume 10.60 Å³/atom (293 K, diffraction)."], "structure": {"cell": {"a": 11.853, "b": 14.313, "c": 14.194}, "sites": [["Zn", "8a", 0, 0, 0.0019], ["C", "16b", 0.118, 0.1147, 0.5629], ["O", "16b", 0.0379, 0.0932, 0.0964], ["O", "16b", 0.0998, 0.2247, 0.0009], ["O", "16b", 0.1195, 0.2272, 0.1717], ["N", "16b", 0.0405, 0.1144, 0.6307], ["N", "16b", 0.0554, 0.2966, 0.8103], ["N", "16b", 0.1195, 0.1822, 0.4987], ["H", "16b", 0.0156, 0.3325, 0.1366], ["H", "16b", -0.0013, 0.2928, 0.7569], ["H", "16b", 0.0511, 0.0695, 0.6851], ["H", "16b", 0.0608, 0.2444, 0.858], ["H", "16b", 0.0531, 0.227, 0.4962], ["H", "16b", 0.076, 0.4277, 0.6938], ["S", "16b", 0.115, 0.4142, 0.332]], "relaxed_in": "r²SCAN+rVV10", "before_relaxation": {"source": "a measured one from the Crystallography Open Database", "space_group": "Fdd2", "cell": {"a": 12.118, "b": 14.421, "c": 14.069}, "sites": [["Zn", "8a", 0, 0, 0], ["C", "16b", 0.1202, 0.1163, 0.5624], ["O", "16b", 0.0427, 0.0917, 0.0952], ["O", "16b", 0.0956, 0.2239, 0.0025], ["O", "16b", 0.121, 0.2214, 0.1725], ["N", "16b", 0.046, 0.1195, 0.6313], ["N", "16b", 0.0571, 0.2983, 0.8117], ["N", "16b", 0.1227, 0.1801, 0.497], ["H", "16b", 0.0012, 0.3361, 0.1331], ["H", "16b", 0.0077, 0.2959, 0.7679], ["H", "16b", 0.045, 0.077, 0.6742], ["H", "16b", 0.059, 0.2563, 0.8551], ["H", "16b", 0.0751, 0.2243, 0.4977], ["H", "16b", 0.0781, 0.428, 0.703], ["S", "16b", 0.1163, 0.4131, 0.3304]]}}, "notes_on_the_results": {"notes": ["DFT reaches this structure both by itself and after a learned potential has taken the relaxation's first steps. No distortion of lower symmetry was looked for, except any that an order of spins or orbitals brings, so the crystal may be unstable against one.", "Through its 4 O, Zn shares corners with 4 S. Through its 3 N, C shares no corner. Through its 3 O, S shares corners with 2 Zn.", "The relaxed crystal is itself among the listed phases, and the Materials Project or the COD lists a sample in its space group.", "No moments survive from a start with parallel spins.", "The band gap is direct, at Γ. The valence bands are as high at a point near k = (0, 0.4, 0), to within 0.01 eV. Here k is in the reciprocal axes of the conventional cell."]}, "run_times": {"relaxation_and_ground_state": ["The learned potential PET-MAD, first guess at the structure, which DFT may not use (58 atoms): 41 s on 4 vCPUs (AMD EPYC).", "r²SCAN+rVV10 single point, 2 runs (58 atoms, 16 k-points, spin-polarised): 19 s each on 16 vCPUs (AMD EPYC).", "r²SCAN+rVV10 relaxation, 4 runs (58 atoms): from 22 s (4×4×4 k-mesh, 2 steps) to 41 s (16 k-points, 12 steps) on 16 vCPUs (AMD EPYC), summing to 2.0 min.", "r²SCAN+rVV10 single point with band energies, 2 runs (58 atoms, 16 k-points): 16 s (bands at 12 k-points) and 34 s (bands at 49 k-points) on 16 vCPUs (AMD EPYC).", "Together these used 58 vCPU-minutes."]}}